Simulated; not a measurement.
{"formula": "Co3Pt", "space_group": "C2/m", "property": "optical response and colour of a metal", "method": {"name": "r²SCAN", "program": "dft", "known_error": "In our tests on 21 metals, its reflectance near 633 nm missed the measured one by 4 percentage points in the median, but by 19 to 28 in copper, TiN and AuAl₂, and in an earlier test by 38 in VN."}, "notes": ["The spectrum is that of independent particles, without local fields or spin–orbit coupling. The free electrons' damping isn't calculated, but taken as 0.1 eV. The transitions between bands are smeared by 0.1 eV, and their lifetimes, which would smooth peaks and dips, are left out.", "A reflectance is a flat surface's at normal incidence, and the colour is that of its mirror reflection in daylight. They and ε are means over polarisations. The film is free-standing and has that mean ε, and the sunlight is AM1.5G. The sphere is far smaller than the wavelength, and a value for a range is a mean over photon energy.", "These are the figures of the magnetic order that is given, and can change much with that order. The plasma energy and colour can be far off if the moments are false.", "The lowest plasmon is taken as the first energy at which ε₁ rises through zero with an ε₂ under 2, or under 5 if that zero is sharp.", "The remaining notes are on the crystal's structure and ground state.", "r²SCAN puts the magnetic metals Cr, Fe and Co too low in energy beside many of their compounds, so one that has been made can seem unstable, most of all where that element is among its competing phases.", "r²SCAN can give a metal moments that are too large, or that the real one lacks, and can choose the wrong order."], "caution": "The crystal's structure or ground state is in some doubt; see the notes after the results.", "values": {"unscreened_plasma_energy_of_free_electrons_eV": 6.47, "least_unscreened_plasma_energy_over_polarisations_eV": 6.08, "polarisation_of_plasmon_and_onset": "in the direction in which the crystal conducts best", "lowest_plasmon_eV": null, "interband_onset_eV": null, "reflectance_percent": {"450 nm": 63, "550 nm": 63, "633 nm": 67, "650 nm": 68}, "permittivity_at_633_nm": {"ε1": -12, "ε2": 23}, "interband_ε2": {"0.5 eV": 84, "0.75 eV": 63, "1 eV": 45, "1.25 eV": 37, "1.5 eV": 30, "2 eV": 22, "3 eV": 15, "5 eV": 5.9}, "plasmonic_quality_−ε1/ε2_at_633_nm": 0.5, "colour_CIELAB": {"L*": 84, "a*": 1, "b*": 1, "C*": 2}, "sunlight_absorbed_by_an_opaque_piece_percent": 29, "daylight_through_a_10_nm_film_percent": 19, "width_of_hyperbolic_range_eV": 0.0, "absorption_of_a_small_sphere_in_water_um2_per_um3": {"400 to 700 nm": 13, "700 to 1350 nm": 3.4}, "mean_interband_ε2_from_800_to_2500_nm": 50}, "structure": {"cell": {"a": 8.483, "b": 2.639, "c": 4.44, "beta": 102.33}, "sites": [["Co", "2a", 0, 0, 0], ["Co", "4i", 0.2555, 0, 0.7737], ["Pt", "2d", 0, 0.5, 0.5]], "relaxed_in": "r²SCAN", "starting_structure": "a calculated one from the Alexandria database"}, "ground_state": {"method": "r²SCAN", "program": "dft", "energy_above_hull_meV_per_atom": 87, "magnetic_order": "ferromagnetic"}, "notes_on_the_results": {"notes": ["The free electrons' plasma energy is 6.47 eV (6.9 along b, 6.4 at 45° from c and 6.1 at 33° from a). The plasmon is given for light polarised in the direction in which the crystal conducts best. That polarisation's ε₁ first rises through zero at 7.67 eV, but with an ε₂ of 3.8 that is too damped to count as a plasmon. With such a loss a zero counts only if its width is under a fifth of its energy, and this one's width is 4.03 eV. That polarisation has no plasmon up to 24 eV.", "For light polarised in the direction in which the crystal conducts best, the ε₂ of the transitions between bands is already over 1 at 0.3 eV, the lowest energy that is looked at, so no onset is given.", "At 633 nm, depending on the polarisation, the reflectance runs from 65 to 69%, a contrast of 4 points.", "The absorption of a small sphere of it in water has no strong, clear peak between 0.5 and 5 eV, but rises to 91 μm² per μm³ by 5 eV. The sphere's plasmon needs ε₁ near −3.5 and a small ε₂.", "From 7.67 eV to 8 eV, the highest that is looked at, ε₁ is negative for one polarisation and positive for another. But to count as hyperbolic it has to be larger in size than ε₂ in both, and no such range is 0.05 eV wide. Within that stretch it comes nearest at 7.76 eV, where ε is −0.33 + 3.7i perpendicular to the bc plane and 0.12 + 4.0i along b.", "The remaining notes are on the crystal's structure and ground state.", "The crystal lies 87 meV per atom above another structure of this formula, one from the Materials Project in space group P6_3/mmc."]}, "run_times": {"this_property": ["r²SCAN single point with independent-particle optics (4 atoms, 4,500 k-points, 77 bands, k·p interpolation between the k-points, spin-polarised): 2.6 min on 16 vCPUs (Intel Xeon)."]}}